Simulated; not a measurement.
{"formula": "ZrSnO3", "space_group": "R-3", "property": "Seebeck coefficient against doping and temperature", "of": {"carriers": "electrons"}, "method": {"name": "Boltzmann equation at a constant relaxation time, on HSE06's bands with spin–orbit coupling, as our own script fitted them to its levels and r²SCAN's", "program": "The DFT code and BoltzTraP2 26.3.1", "known_error": "In our only tests with gaps over 1 eV in r²SCAN, on three oxides and TiCoSb, whose gaps reach 2.2 eV, it fell short of all 14 measured coefficients, typically by a third."}, "notes": ["BoltzTraP2 interpolated the bands from 398 k-points that symmetry leaves distinct, and misses further points near the edges by about 1 meV.", "Each mass is that of one parabolic band with as many electrons and the same conductivity or Seebeck coefficient.", "The values without an axis are for grains of all orientations side by side.", "While one sign of carrier conducts, the coefficient depends on how the relaxation time changes with energy, and not on its length. The second set of values has scattering in proportion to the density of states, which in doped crystals missed measurements by more, nearly always falling short, and sometimes had the wrong sign.", "Doping only moves the Fermi level in the static crystal's bands, which is crude at 10²¹ per cm³. Phonon drag and polarons are left out, and whether the crystal can be so doped or so heated isn't calculated.", "The remaining notes are on the crystal's structure and ground state.", "The gap in r²SCAN+rVV10 is typically 20 to 30% too narrow, by our tests."], "caution": "Some of these results are doubtful; see the notes after them.", "structure": {"cell": {"a": 5.425, "c": 20.283}, "sites": [["Zr", "6c", 0, 0, 0.1677], ["Sn", "6c", 0, 0, 0.392], ["O", "18f", 0.0017, 0.3425, 0.5542]], "relaxed_in": "r²SCAN+rVV10", "starting_structure": "a calculated one from the Alexandria database"}, "values": {"net_doping_per_cm3": [1e+18, 1e+19, 1e+20, 1e+21], "seebeck_coefficient_microvolt_per_K": {"300 K": [-717, -518, -320, -124], "600 K": [-768, -570, -371, -172], "900 K": [-798, -600, -401, -202]}, "seebeck_coefficient_with_scattering_by_density_of_states_microvolt_per_K": {"300 K": [-703, -506, -312, -138], "600 K": [-773, -575, -377, -178], "900 K": [-800, -602, -404, -203]}, "seebeck_coefficient_by_axis_microvolt_per_K": {"a": {"300 K": [-717, -519, -321, -124], "600 K": [-769, -570, -372, -172], "900 K": [-800, -602, -403, -204]}, "c": {"300 K": [-715, -517, -319, -126], "600 K": [-767, -568, -370, -169], "900 K": [-792, -593, -395, -194]}}, "conductivity_over_relaxation_time_1e18_per_ohm_m_s": {"300 K": [0.021, 0.21, 2.1, 19], "600 K": [0.019, 0.19, 1.8, 18], "900 K": [0.017, 0.17, 1.7, 17]}, "conductivity_over_relaxation_time_by_axis_1e18_per_ohm_m_s": {"a": {"300 K": [0.023, 0.23, 2.3, 21], "600 K": [0.021, 0.21, 2.1, 20], "900 K": [0.019, 0.19, 1.9, 19]}, "c": {"300 K": [0.016, 0.16, 1.6, 15], "600 K": [0.014, 0.14, 1.4, 14], "900 K": [0.013, 0.13, 1.3, 12]}}, "fermi_level_above_the_conduction_band_bottom_eV": {"300 K": [-0.16, -0.1, -0.04, 0.04], "600 K": [-0.36, -0.24, -0.12, 0.02], "900 K": [-0.57, -0.4, -0.21, -0.02]}, "conductivity_mass_in_electron_masses": {"300 K": [1.3, 1.3, 1.4, 1.5], "600 K": [1.5, 1.5, 1.5, 1.6], "900 K": [1.6, 1.6, 1.6, 1.7]}, "seebeck_mass_in_electron_masses": {"300 K": [5.6, 5.6, 5.6, 4.7], "600 K": [4.2, 4.2, 4.2, 3.7], "900 K": [3.5, 3.5, 3.5, 3.2]}, "highest_power_factor_over_relaxation_time_1e10_W_per_m_K2_s": {"300 K": 33, "600 K": 52, "900 K": 67}, "doping_at_that_power_factor_per_cm3": {"300 K": 5e+20, "600 K": 9e+20, "900 K": 1e+21}, "seebeck_coefficient_at_that_power_factor_microvolt_per_K": {"300 K": -176, "600 K": -182, "900 K": -202}, "gap_of_these_bands_eV": 2.92}, "ground_state": {"method": "r²SCAN+rVV10", "program": "dft", "energy_above_hull_meV_per_atom": 165, "magnetic_order": "none"}, "notes_on_the_results": {"notes": ["The bands are r²SCAN's, corrected by a fit to HSE06's own levels at 46 k-points. Near the edges the fit misses a point that is left out of it by about 1 meV, on average.", "The bands have a gap of 2.92 eV, against a gap of 2.39 eV in r²SCAN with spin–orbit coupling.", "Within 0.3 eV of their bottom, the conduction bands have minima at a point near k = (0.24, 0.4, 0.23) (6 valleys) and at a point near k = (0.67, −0.3, 0.07) (6 valleys, 0.18 eV higher). Here k is in the reciprocal axes of the conventional cell. Valleys with a barrier of under 15 meV between them count as one.", "The highest power factor is sought among the dopings of 10¹⁷ to 10²¹ per cm³ that give the coefficient the carriers' own sign, and leave the Fermi level within 0.5 eV of the gap. At 900 K it is still rising at one of those limits."]}, "run_times": {"this_property": ["r²SCAN single point, 2 runs (10 atoms): 5 s (245 k-points) and 7 s (81 k-points) on 4 vCPUs (AMD EPYC).", "r²SCAN single point with band energies, 3 runs (10 atoms, 81 k-points): from 4 s (bands at 15 k-points) to 12 s (bands at 41 k-points) on 4 vCPUs, summing to 25 s.", "r²SCAN+SOC single point with band energies, 7 runs (10 atoms, 81 k-points): from 4 s (bands at 4 k-points) to 19 s (bands at 109 k-points) on 16 vCPUs (AMD EPYC), summing to 71 s.", "Gaussian-process model of a hybrid's correction to the bands, 3 runs: 1 to 2 s each on 4 vCPUs (AMD EPYC), summing to 4 s.", "HSE06+SOC single point with band energies, 2 runs (10 atoms, 25 k-points, light settings): 83 s (bands at 18 k-points) and 2.4 min (bands at 23 k-points) on 16 vCPUs (AMD EPYC).", "BoltzTraP2, band interpolation and Boltzmann transport (10 atoms, 5 bands, 398 irreducible k-points): 6 s on 4 vCPUs (AMD EPYC).", "BoltzTraP2, band interpolation and search for valleys (10 atoms, 5 bands, 398 irreducible k-points): 5 s on 4 vCPUs (AMD EPYC).", "Together these used 83 vCPU-minutes."]}}